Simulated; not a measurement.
{"material": "ZrO2 with Cd on 6.25% of the cation sites and compensating vacancies on 3.12% of the O sites, stress-free", "series": ["ZrO2 with 2 X on cation sites and 2 anion vacancies, in a cell of 32 formula units, stress-free: the element X changes", "Fluorite oxides with 2 Cd on cation sites and 2 anion vacancies, in a cell of 32 formula units, stress-free: the host changes", "ZrO2 with n Cd on cation sites and n anion vacancies, in a cell of 32 formula units, stress-free: the number n changes"], "method": "Plane-wave PAW DFT in our DFT code, with static nuclei, in a neutral periodic cell of 32 formula units, Zr30Cd2O62. Structures were searched with the learned potential PET-MAD, which also proposed the steps, and relaxed on r²SCAN+rVV10's forces at the k-point (¼, ¼, ¼). Values in r²SCAN, PBEsol and LDA are each relaxed again in that functional, on its own lattice, and HSE06's are single points on the r²SCAN+rVV10 structures. Energies, gaps and charges are taken on four k-points that include Γ, after a search for lower electronic states, which also tries spin in the main method, and in the others if the gap is narrow. A gap is between the last filled and the first empty level there, a defect's included. The smooth cutoff is centred at 570 eV, or 510 eV in HSE06. The cell's edges are free and its angles held. The polar phase's long axis is a, its polar and spacer layers alternate along b, and its polar axis is c. Space groups are those of the pure oxides. The starting state was tested for a plateau by relaxing its atoms further, towards 0.001 eV/Å, and then its cell if they moved, and any fall of over 0.5 meV per formula unit was kept. The reversed states and any minimum on a route weren't tested so. The cations are in one fixed quasi-random arrangement. Coordinations are Hoppe's effective ones, with their weighted bond lengths. The dopants' and vacancies' sites aren't searched again in the reversed state, so it can differ in energy. Uniform reversal is a climbing elastic band on which the rows of anions along c are held in step, as is the ions' net shift along a and b. The atoms are otherwise free. A barrier is its top over the starting state. That top wasn't tested for a second unstable direction, so a lower way may lie beside it. The polarisation is half the charge that a reversal moves along c, by Berry phases. Those phases, and the images' and the reversed state's energies, are at (¼, ¼, ¼). The steepest slope is the field along c at which the band's own path would run downhill throughout. Nothing is relaxed in a field, so it only estimates the intrinsic coercive field. Real films switch by nuclei and moving walls, at lower fields. The free path holds no atoms, and its barrier depends on the cell's size. It was searched with PET-MAD, on which its way between the saddles rests. The other methods have only the saddle that is highest in the main one.", "known_errors": ["The checks against measurements give mean differences, for r²SCAN+rVV10 unless another method is named. Our marks were set beforehand. A value's is in brackets, and changes between compositions or stresses have to be within 50% of their size, with 80% going the right way.", "The polarisation by the tetragonal route, against spontaneous ones inferred from Y-doped HfO2 films: 12% off on 3 values (mark 20%). This met our marks.", "That polarisation, against √3 times the remanent one of (111) HfO2 films with Ce, Y or Zr: 2.1 times as large on 5 values (mark 20%); the changes are 46% off; 2 of 2 go the right way. This missed our marks. A remanent value counts only the part of a film that is polar and switches.", "The steepest slope of a uniform reversal's energy against its polarisation, on the route where it's least, against the coercive fields along c of (111) HfO2 films with Ce, Y or Zr: 7.7 times as large on 5 values (mark 50%). This missed our marks. Films switch by nuclei and moving walls.", "Barriers have no measured values. Other dopants weren't checked, nor the effects of vacancies or strain.", "VASP's r²SCAN+rVV10 differs by 4% on 22 barriers (of 74 meV per formula unit on average).", "In undoped crystals, on 24 barriers (of 106 meV per formula unit on average), the differences from the RPA are 5% for r²SCAN+rVV10, 7% for r²SCAN, 5% for PBEsol, 9% for LDA and 12% for HSE06.", "The free path is searched twice, the second time harder, and the lower sound one is kept. ", "Our DFT code warns that the Berry phases' mesh is coarse, but 2×2×4 k-points changed 15 polarisations by 0.3% at most.", "Another quasi-random arrangement of the dopants changed 48 uniform barriers by 11% on average, and 37 meV per formula unit at most."], "starting_state": {"r²SCAN+rVV10": {"a_b_c_A": [5.271, 5.058, 5.121], "volume_per_cation_site_A3": 34.13, "by_element": {"Cd": {"coordination": 5.6, "bond_A": 2.28, "bader_charge_e": 1.32}, "Zr": {"coordination": 6.6, "bond_A": 2.14, "bader_charge_e": 2.68}, "O": {"coordination": 3.4, "bond_A": 2.143, "bader_charge_e": -1.34}}, "mean_anion_shifts_from_fluorite_A": {"tetragonal_along_a": 0.34, "polar_along_c": 0.274, "antipolar_along_c": 0.271}}, "gap_eV": {"r²SCAN+rVV10": 3.51, "HSE06": 4.59}}, "uniform_reversal": {"by the tetragonal structure": {"motion": "The threefold oxygens go back through their fluorite sites, and the same layers end polar.", "barrier_meV_per_formula_unit": {"r²SCAN+rVV10": 32.2, "r²SCAN": 31.6, "PBEsol": 30.9, "LDA": 26.9, "HSE06": 30.3}, "polarisation_uC_per_cm2": {"r²SCAN+rVV10": 44.7, "r²SCAN": 43.2, "PBEsol": 45.6, "LDA": 46.8}, "steepest_slope_as_a_field_there_and_back_MV_per_cm": {"r²SCAN+rVV10": [7.9, 3.4], "r²SCAN": [7.9, 3.2], "PBEsol": [7.9, 3.5], "LDA": [6.8, 5.6]}, "reversed_state's_energy_meV_per_formula_unit": {"r²SCAN+rVV10": 25.6, "r²SCAN": 23.9, "PBEsol": 22.6, "LDA": 22.4}, "r²SCAN+rVV10": {"band": "It began as a straight one by the undistorted tetragonal structure, since a band by way of the relaxed tetragonal minimum was higher.", "anions'_mean_travel_against_the_cations_A": 0.498, "effective_charge_of_an_anion_over_that_travel_e": -1.97, "images": {"charge_switched_uC_per_cm2": [0.0, 5.9, 11.8, 18.3, 25.3, 34.0, 42.8, 52.8, 61.5, 68.9, 74.0, 83.0, 89.4], "energy_meV_per_formula_unit": [0.0, 4.2, 13.7, 23.0, 26.6, 23.1, 17.2, 17.9, 25.3, 31.0, 32.3, 28.6, 25.6], "largest_force_left_eV_per_A": 0.04}}, "top": {"r²SCAN+rVV10": {"a_b_c_A": [5.248, 5.097, 5.111], "volume_per_cation_site_A3": 34.18, "by_element": {"Cd": {"coordination": 5.8, "bond_A": 2.262, "bader_charge_e": 1.34}, "Zr": {"coordination": 6.4, "bond_A": 2.137, "bader_charge_e": 2.69}, "O": {"coordination": 3.3, "bond_A": 2.142, "bader_charge_e": -1.34}}, "mean_anion_shifts_from_fluorite_A": {"tetragonal_along_a": 0.292, "polar_along_c": -0.132, "antipolar_along_c": -0.121}}, "gap_eV": {"r²SCAN+rVV10": 3.8, "HSE06": 4.9}}}, "with the layers changing roles": {"motion": "The spacer layers turn polar as the polar ones turn into spacers. Halfway is the Pbcn structure, or the tetragonal one where the antipolar shift vanishes.", "barrier_meV_per_formula_unit": {"r²SCAN+rVV10": 49.7, "r²SCAN": 47.9, "PBEsol": 49.2, "LDA": 49.2, "HSE06": 46.8}, "polarisation_uC_per_cm2": {"r²SCAN+rVV10": 47.9, "r²SCAN": 45.9, "PBEsol": 48.6, "LDA": 50.4}, "steepest_slope_as_a_field_there_and_back_MV_per_cm": {"r²SCAN+rVV10": [7.8, 3.6], "r²SCAN": [8.1, 3.1], "PBEsol": [8.2, 3.4], "LDA": [10.2, 5.0]}, "reversed_state's_energy_meV_per_formula_unit": {"r²SCAN+rVV10": 39.5, "r²SCAN": 38.9, "PBEsol": 40.1, "LDA": 42.4}, "antipolar_shift_near_halfway_A": {"r²SCAN+rVV10": 0.01, "r²SCAN": 0.01, "PBEsol": 0.01, "LDA": 0.01}, "r²SCAN+rVV10": {"anions'_mean_travel_against_the_cations_A": 0.532, "effective_charge_of_an_anion_over_that_travel_e": -1.98, "images": {"charge_switched_uC_per_cm2": [0.0, 3.9, 9.6, 15.6, 22.3, 29.7, 37.3, 47.0, 54.5, 62.5, 69.5, 76.6, 83.4, 89.8, 95.9], "energy_meV_per_formula_unit": [0.0, 2.1, 10.1, 19.8, 26.2, 25.9, 21.6, 18.7, 26.9, 39.4, 47.2, 49.8, 47.4, 42.7, 39.5], "largest_force_left_eV_per_A": 0.06}}, "top": {"r²SCAN+rVV10": {"a_b_c_A": [5.248, 5.109, 5.11], "volume_per_cation_site_A3": 34.26, "by_element": {"Cd": {"coordination": 5.9, "bond_A": 2.286, "bader_charge_e": 1.34}, "Zr": {"coordination": 6.3, "bond_A": 2.133, "bader_charge_e": 2.69}, "O": {"coordination": 3.3, "bond_A": 2.141, "bader_charge_e": -1.34}}, "mean_anion_shifts_from_fluorite_A": {"tetragonal_along_a": 0.304, "polar_along_c": -0.146, "antipolar_along_c": 0.16}}, "gap_eV": {"r²SCAN+rVV10": 3.7, "HSE06": 4.78}}}, "across the cation planes": {"motion": "The threefold oxygens go on through a plane of cations, by the Pbcm structure. That moves charge the opposite way to the other two routes.", "barrier_meV_per_formula_unit": {"r²SCAN+rVV10": 126.9, "r²SCAN": 136.4, "PBEsol": 129.6, "LDA": 128.4, "HSE06": 154.3}, "polarisation_uC_per_cm2": {"r²SCAN+rVV10": 62.4, "r²SCAN": 63.5, "PBEsol": 62.3, "LDA": 62.7}, "steepest_slope_as_a_field_there_and_back_MV_per_cm": {"r²SCAN+rVV10": [15.3, 15.3], "r²SCAN": [16.0, 15.9], "PBEsol": [15.7, 15.7], "LDA": [15.8, 15.8]}, "reversed_state's_energy_meV_per_formula_unit": {"r²SCAN+rVV10": 0.2, "r²SCAN": 0.2, "PBEsol": 0.2, "LDA": 0.3}, "r²SCAN+rVV10": {"anions'_mean_travel_against_the_cations_A": 0.691, "effective_charge_of_an_anion_over_that_travel_e": -1.99, "images": {"charge_switched_uC_per_cm2": [0.0, 7.9, 18.1, 30.5, 45.4, 62.4, 79.4, 94.3, 106.7, 116.9, 124.8], "energy_meV_per_formula_unit": [0.0, 7.5, 32.4, 72.4, 110.6, 127.0, 110.7, 72.7, 32.7, 7.7, 0.2], "largest_force_left_eV_per_A": 0.06}}, "top": {"r²SCAN+rVV10": {"a_b_c_A": [5.302, 5.013, 5.038], "volume_per_cation_site_A3": 33.47, "by_element": {"Cd": {"coordination": 4.6, "bond_A": 2.224, "bader_charge_e": 1.31}, "Zr": {"coordination": 6.1, "bond_A": 2.124, "bader_charge_e": 2.67}, "O": {"coordination": 3.1, "bond_A": 2.116, "bader_charge_e": -1.33}}, "mean_anion_shifts_from_fluorite_A": {"tetragonal_along_a": 0.344, "polar_along_c": 0.609, "antipolar_along_c": 0.609}}, "gap_eV": {"r²SCAN+rVV10": 3.35, "HSE06": 4.36}}}}, "easiest_uniform_route": {"r²SCAN+rVV10": "by the tetragonal structure", "r²SCAN": "by the tetragonal structure", "PBEsol": "by the tetragonal structure", "LDA": "by the tetragonal structure", "HSE06": "by the tetragonal structure"}, "lowest_free_path_found": {"search": "PET-MAD relaxed 14 paths, towards 3 reversed states. The one that was kept, by its r²SCAN+rVV10 top, began as the route across the cation planes, taken by single rows of oxygen. It has 8 high summits in PET-MAD, of which r²SCAN+rVV10 refined 2.", "barrier_meV_per_formula_unit": {"r²SCAN+rVV10": 27.6, "r²SCAN": 31.4, "PBEsol": 29.0, "LDA": 28.7}, "PET-MAD": {"deepest_well_on_the_way_under_both_polar_states_meV_per_formula_unit": 13}, "r²SCAN+rVV10": {"barrier_eV_per_cell": 0.88, "barrier_over_the_lowest_uniform_one": 0.86, "rows_of_oxygen_at_the_top": {"under a fifth of the way": 6, "on their way": 2, "over four fifths of the way": 0}}, "top": {"r²SCAN+rVV10": {"a_b_c_A": [5.262, 5.036, 5.113], "volume_per_cation_site_A3": 33.87, "by_element": {"Cd": {"coordination": 5.3, "bond_A": 2.273, "bader_charge_e": 1.33}, "Zr": {"coordination": 6.5, "bond_A": 2.139, "bader_charge_e": 2.68}, "O": {"coordination": 3.3, "bond_A": 2.14, "bader_charge_e": -1.34}}, "mean_anion_shifts_from_fluorite_A": {"tetragonal_along_a": 0.346, "polar_along_c": 0.411, "antipolar_along_c": 0.415}}, "gap_eV": {"r²SCAN+rVV10": 3.55, "HSE06": 4.62}}}, "changes": {"from": "ZrO2, stress-free", "the barrier to uniform reversal by the tetragonal structure, in meV per formula unit": {"r²SCAN+rVV10": -10.0, "r²SCAN": -9.2, "PBEsol": -10.6, "LDA": -12.1, "HSE06": -10.8, "methods_agree_on_the_sign": "yes"}, "the barrier to uniform reversal with the layers changing roles, in meV per formula unit": "Not compared, as the two cases' bands pass by different structures halfway.", "the barrier to uniform reversal across the cation planes, in meV per formula unit": {"r²SCAN+rVV10": -2.2, "r²SCAN": -6.0, "PBEsol": -5.2, "LDA": -2.3, "HSE06": -9.5, "methods_agree_on_the_sign": "yes"}, "the barrier on the lowest free path found, in meV per formula unit": {"r²SCAN+rVV10": -14.6, "r²SCAN": -9.4, "PBEsol": -12.6, "LDA": -9.6, "methods_agree_on_the_sign": "yes", "note": "The two paths lead to different reversed states, by different routes, which the methods can rank differently. The two paths differ in kind, as only one has its rows in step at its top."}, "the polarisation that reverses by the tetragonal structure, in μC/cm²": {"r²SCAN+rVV10": -9.0, "r²SCAN": -8.5, "PBEsol": -8.9, "LDA": -9.6, "methods_agree_on_the_sign": "yes"}, "the polarisation that reverses across the cation planes, in μC/cm²": {"r²SCAN+rVV10": -4.1, "r²SCAN": -4.3, "PBEsol": -3.9, "LDA": -3.4, "methods_agree_on_the_sign": "yes"}}, "r²SCAN+rVV10_structure_at_the_top_by_the_tetragonal_structure": {"cell_A": [[10.496, 0.0, 0.0], [0.0, 10.194, 0.0], [0.0, 0.0, 10.221]], "fractional_positions": {"Cd": "0.9854 0.0077 0.0318; 0.2554 0.5049 0.2789", "Zr": "0.9934 0.0065 0.5323; 0.0128 0.2417 0.2778; 0.0051 0.2493 0.7800; 0.9896 0.5105 0.0336; 0.9964 0.4937 0.5135; 0.0124 0.7491 0.2785; 0.0234 0.7305 0.7632; 0.2563 0.0061 0.2768; 0.2580 0.9991 0.7734; 0.2262 0.2312 0.0149; 0.2376 0.2498 0.5297; 0.2650 0.5067 0.7860; 0.2343 0.7462 0.0330; 0.2453 0.7435 0.5239; 0.4854 0.0115 0.0285; 0.4883 0.0091 0.5254; 0.5072 0.2445 0.2822; 0.5010 0.2576 0.7751; 0.5044 0.5201 0.0191; 0.4912 0.5078 0.5212; 0.5100 0.7441 0.2791; 0.5148 0.7543 0.7703; 0.7602 0.0119 0.2784; 0.7454 0.0188 0.7658; 0.7327 0.2468 0.0287; 0.7422 0.2533 0.5235; 0.7580 0.5085 0.2778; 0.7667 0.5139 0.7767; 0.7396 0.7524 0.0334; 0.7535 0.7523 0.5254", "O": "0.1401 0.1213 0.1583; 0.1072 0.1117 0.4022; 0.1426 0.1144 0.6505; 0.1066 0.1172 0.8984; 0.0905 0.3595 0.1219; 0.1474 0.3608 0.3916; 0.0799 0.3553 0.6284; 0.1643 0.3548 0.8698; 0.1340 0.6156 0.1457; 0.1038 0.6267 0.4091; 0.1517 0.6152 0.6533; 0.1143 0.6083 0.8983; 0.0902 0.8548 0.1325; 0.1717 0.8599 0.3766; 0.0942 0.8596 0.6252; 0.1570 0.8550 0.8727; 0.3832 0.1573 0.1439; 0.3553 0.1381 0.4005; 0.3922 0.1348 0.6506; 0.3506 0.1309 0.8953; 0.4125 0.3901 0.3751; 0.3366 0.3887 0.6351; 0.4043 0.3890 0.8996; 0.3928 0.6279 0.1450; 0.3713 0.6503 0.4056; 0.4020 0.6314 0.6545; 0.3643 0.6420 0.8993; 0.3301 0.9038 0.1159; 0.4233 0.9047 0.3640; 0.3440 0.8879 0.6237; 0.4242 0.8991 0.8678; 0.6323 0.1132 0.1501; 0.6102 0.1145 0.4008; 0.6373 0.1301 0.6477; 0.5973 0.1279 0.8986; 0.5642 0.3606 0.1246; 0.6628 0.3571 0.3707; 0.5826 0.3663 0.6248; 0.6608 0.3726 0.8755; 0.6415 0.6182 0.1509; 0.6125 0.6133 0.3997; 0.6539 0.6287 0.6496; 0.6160 0.6277 0.8970; 0.5746 0.8544 0.1166; 0.6699 0.8547 0.3713; 0.5984 0.8753 0.6281; 0.6854 0.8692 0.8769; 0.8736 0.1588 0.1584; 0.8599 0.1334 0.4057; 0.8903 0.1356 0.6494; 0.8469 0.1358 0.8941; 0.8218 0.4091 0.1101; 0.9064 0.3899 0.3678; 0.8317 0.3948 0.6239; 0.9181 0.4047 0.8706; 0.8892 0.6424 0.1520; 0.8574 0.6331 0.4000; 0.9041 0.6279 0.6434; 0.8684 0.6611 0.8948; 0.8276 0.8992 0.1240; 0.9135 0.8906 0.3839; 0.8512 0.8851 0.6502"}}, "run_times": ["tighter r²SCAN+rVV10 relaxations of the phases in our DFT code, 12 runs (94 atoms): 38 to 134 s each on 8 vCPUs (AMD EPYC, Intel Xeon).", "one route's r²SCAN+rVV10 relaxations and elastic bands in our DFT code, with starts and steps from PET-MAD, 4 runs (94 atoms): 509 to 1,626 s each on 8 vCPUs (AMD EPYC).", "a search for paths with PET-MAD, and its r²SCAN+rVV10 saddles in our DFT code, 2 runs (94 atoms): 1,020 to 1,581 s each on 16 vCPUs (AMD EPYC).", "r²SCAN+rVV10 single points in our DFT code, with a search for lower electronic states and Bader charges (94 atoms): 471 s on 16 vCPUs (AMD EPYC).", "the phases, bands and saddle relaxed again in r²SCAN, in our DFT code, with steps from PET-MAD (94 atoms): 954 s on 8 vCPUs (AMD EPYC).", "tighter r²SCAN relaxations of the phases in our DFT code (94 atoms): 200 s on 8 vCPUs (AMD EPYC).", "r²SCAN single points in our DFT code, with a search for lower electronic states (94 atoms): 411 s on 16 vCPUs (AMD EPYC).", "the phases, bands and saddle relaxed again in PBEsol, in our DFT code, with steps from PET-MAD (94 atoms): 1,018 s on 8 vCPUs (AMD EPYC).", "tighter PBEsol relaxations of the phases in our DFT code (94 atoms): 469 s on 8 vCPUs (Intel Xeon).", "PBEsol single points in our DFT code, with a search for lower electronic states (94 atoms): 72 s on 16 vCPUs (AMD EPYC).", "the phases, bands and saddle relaxed again in LDA, in our DFT code, with steps from PET-MAD (94 atoms): 962 s on 8 vCPUs (AMD EPYC).", "tighter LDA relaxations of the phases in our DFT code (94 atoms): 134 s on 8 vCPUs (AMD EPYC).", "LDA single points in our DFT code, with a search for lower electronic states (94 atoms): 56 s on 16 vCPUs (AMD EPYC).", "HSE06 single points in our DFT code, with a search for lower electronic states (94 atoms): 50 s on one H200.", "r²SCAN+rVV10 single points in our DFT code, with a search for lower electronic states and Berry phases (94 atoms): 910 s on 16 vCPUs (AMD EPYC).", "r²SCAN single points in our DFT code, with a search for lower electronic states and Berry phases (94 atoms): 646 s on 16 vCPUs (AMD EPYC).", "PBEsol single points in our DFT code, with a search for lower electronic states and Berry phases (94 atoms): 182 s on 16 vCPUs (AMD EPYC).", "LDA single points in our DFT code, with a search for lower electronic states and Berry phases (94 atoms): 250 s on 16 vCPUs (AMD EPYC).", "r²SCAN+rVV10 single points in our DFT code, with a search for lower electronic states, 2 runs (94 atoms): 96 to 204 s each on 16 vCPUs (AMD EPYC, Intel Xeon)."]}